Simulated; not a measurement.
{"formula": "Y2NiSn3", "space_group": "Cm", "property": "optical response and colour of a metal", "method": {"name": "r²SCAN", "program": "dft", "known_error": "In our tests on 21 metals, its reflectance near 633 nm missed the measured one by 4 percentage points in the median, but by 19 to 28 in copper, TiN and AuAl₂, and in an earlier test by 38 in VN."}, "notes": ["The spectrum is that of independent particles, without local fields or spin–orbit coupling. The free electrons' damping isn't calculated, but taken as 0.1 eV. The transitions between bands are smeared by 0.1 eV, and their lifetimes, which would smooth peaks and dips, are left out.", "A reflectance is a flat surface's at normal incidence, and the colour is that of its mirror reflection in daylight. They and ε are means over polarisations. The film is free-standing and has that mean ε, and the sunlight is AM1.5G. The sphere is far smaller than the wavelength, and a value for a range is a mean over photon energy.", "The lowest plasmon is taken as the first energy at which ε₁ rises through zero with an ε₂ under 2, or under 5 if that zero is sharp. The strongest peak of energy loss can lie far higher. Over 8 eV ε₁ often grazes zero, so the plasmon can be many eV wide, and another zero could have counted. Its energy hasn't been tested against measurement."], "structure": {"cell": {"a": 11.048, "b": 4.505, "c": 7.254, "beta": 129.5}, "sites": [["Y", "2a", 0, 0, 0], ["Y", "2a", 0.1282, 0, 0.6053], ["Ni", "2a", 0.3819, 0, 0.5502], ["Sn", "2a", 0.3982, 0, 0.2077], ["Sn", "2a", 0.6642, 0, 0.9229], ["Sn", "2a", 0.753, 0, 0.43]], "relaxed_in": "r²SCAN", "starting_structure": "a calculated one from the Alexandria database"}, "values": {"unscreened_plasma_energy_of_free_electrons_eV": 2.81, "least_unscreened_plasma_energy_over_polarisations_eV": 2.64, "polarisation_of_plasmon_and_onset": "in the direction in which the crystal conducts best", "lowest_plasmon_eV": 14.26, "interband_onset_eV": null, "reflectance_percent": {"450 nm": 52, "550 nm": 54, "633 nm": 55, "650 nm": 54}, "permittivity_at_633_nm": {"ε1": 1.1, "ε2": 22}, "interband_ε2": {"0.5 eV": 79, "0.75 eV": 49, "1 eV": 36, "1.25 eV": 28, "1.5 eV": 27, "2 eV": 22, "3 eV": 15, "5 eV": 8.7}, "colour_CIELAB": {"L*": 78, "a*": 0, "b*": 2, "C*": 2}, "sunlight_absorbed_by_an_opaque_piece_percent": 43, "daylight_through_a_10_nm_film_percent": 23, "width_of_hyperbolic_range_eV": 0.0, "absorption_of_a_small_sphere_in_water_um2_per_um3": {"400 to 700 nm": 14, "700 to 1350 nm": 5.1}, "mean_interband_ε2_from_800_to_2500_nm": 40}, "ground_state": {"method": "r²SCAN", "program": "dft", "energy_above_hull_meV_per_atom": 85, "magnetic_order": "none"}, "notes_on_the_results": {"notes": ["The free electrons' plasma energy is 2.81 eV (3.0 along c, 2.8 along b and 2.6 perpendicular to the bc plane). The plasmon is given for light polarised in the direction in which the crystal conducts best. That polarisation's ε₁ first rises through zero at 0.31 eV, but with an ε₂ of 105 that is too damped to count as a plasmon. The lowest zero that is sharp, or has little loss, is the plasmon at 14.26 eV.", "For light polarised in the direction in which the crystal conducts best, the ε₂ of the transitions between bands is already over 1 at 0.3 eV, the lowest energy that is looked at, so no onset is given. A clear window, in which it stays under 1 just above the plasmon, is looked for only where the plasmon lies under 5 eV.", "At 633 nm, by axis, ε is −5.4 + 26i nearly perpendicular to the bc plane, 0.88 + 20i along b and 7.9 + 21i at 7° from c. Depending on the polarisation, the reflectance runs from 50 to 62%, a contrast of 12 points.", "The absorption of a small sphere of it in water has no strong, clear peak between 0.5 and 5 eV, but rises to 61 μm² per μm³ by 5 eV. The sphere's plasmon needs ε₁ near −3.5 and a small ε₂.", "From 1.47 eV to 3.26 eV, ε₁ is negative for one polarisation and positive for another, and that is the widest of several such stretches. But to count as hyperbolic it has to be larger in size than ε₂ in both, and no such range is 0.05 eV wide. Within that stretch it comes nearest at 2.07 eV, where ε is −6.2 + 23i nearly perpendicular to the bc plane and 6.1 + 23i at 6° from c."]}, "run_times": {"this_property": ["r²SCAN single point with independent-particle optics (6 atoms, 450 k-points, 97 bands, k·p interpolation between the k-points): 4.8 min on 4 vCPUs (Intel Xeon)."]}}